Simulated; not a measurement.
{"material": "amorphous SiZrO₄ on GaSb", "family": "amorphous insulators on silicon, germanium and other cubic channels", "design": {"channel": "GaSb", "host": "Si", "guest": "Zr", "share": 0.5, "nitrogen": 0}, "what": "one periodic stack of amorphous SiZrO₄ and GaSb(001), with two interfaces", "formula": "Ga48Zr27O120Sb40Si27", "method": "A stack is periodic, with two abrupt interfaces on GaSb(001), and has no native oxide, interlayer, hydrogen or fixed charge. Both of the channel's faces end in Ga. The insulator has just enough extra anions to take the electrons of the faces' cut bonds. The insulator was melted and quenched between the faces by the learned potential PET-MAD, with every mass set to 25 u, under restraints that keep the channel whole, its back bonds free of anions, the anions apart and the film unpolarised. Then r²SCAN relaxed it for up to about eight steps at one k-point, with the channel's inner planes held, and lined up the two sides by the potentials at their atoms. The insulator's edges are medians over 6 cells of the glass alone, which PET-MAD quenched and r²SCAN relaxed. They are from PBE0 with 1/ε∞ of exact exchange, in one snapshot of PET-MAD's zero-point and 300 K vibrations. The channel's edges are HSE06's at r²SCAN's lattice, with the valence edge raised as spin–orbit coupling raises r²SCAN's. The code is our DFT code, but for the channel's lattice and spin–orbit shift and the glass's ε∞, which are VASP's.", "check_against_measurements": {"summary": "This method failed its check, against internal photoemission from one group on 12 channels and photoemission from seven groups on silicon. Between channels, a change in the insulator's conduction edge over the channel's valence edge was 0.68 eV off (root mean square), where 0.5 was allowed and predicting no change gives 0.70. A change of insulator was 0.69 eV off for electrons, against 0.64, and 0.87 for holes, against 0.92. Without silica, both were about twice as far off as predicting no change. Against internal photoemission, the conduction edges of insulators other than silica lay 0.5 eV too low on silicon, on average, and 0.5 eV too high on germanium. Barriers for holes were 0.7 eV too high on average, and Al₂O₃'s and HfO₂'s on silicon 0.9 to 2.3 eV too high. Nine of the alloy channels weren't compared, SiGe among them. The channel's gap, which the barrier for electrons subtracts, is unchecked, as are the density, the permittivity and the bonds.", "properties": {}}, "caveats": ["The potential feels no long-range field, and it sets where the ions near the interface end up, and so the interface's dipole. Melting eight pairs again in r²SCAN moved their mean barriers by up to 0.7 eV, and the standard errors leave that out.", "A stack has a gap if r²SCAN gives it over 0.3 eV at its one k-point. The others are averaged in, and the mean is unsound if they are the majority.", "By our own rule, a cell is partly crystallised if its cations' strongest Bragg peak is over half a perfect crystal's. Glassy ones have 0.15 to 0.4 of it, and some lie between.", "The hybrid's gaps of these glasses can miss those of real films by about 2 eV either way. Silica's is 9.9 eV against a measured 8.9 (Afanas'ev and Stesmans, 2000)."], "this_stack": {"electron_barrier_ev": 2.46, "hole_barrier_ev": 4.332, "r2scan_gap_at_one_k_point_ev": 1.092}, "mean_of_all_stacks": {"electron_barrier_ev": 2.404, "hole_barrier_ev": 4.388, "percent_with_a_gap": 100.0}, "partly_crystallised": false, "strongest_bragg_peak_of_the_cations": 0.21, "mean_atom_of_the_channel_faces": {"bonds_to_insulator_anions": 2.0, "bonds_to_insulator_cations": 0.062, "bonds_along_the_face": 0.0, "share_with_under_four_bonds": 0.062}, "largest_force_left_ev_angstrom": 0.113, "quench_ps": 13.8, "structure_from_learned_potential": {"lattice_angstrom": [[12.272, 0.0, 0.0], [0.0, 12.272, 0.0], [0.0, 0.0, 34.25]], "sites_fractional": [["Ga", 0.0014, 0.9983, 0.4365], ["Ga", 0.2207, 0.1851, 0.4507], ["Ga", 0.9875, 0.4927, 0.4506], ["Ga", 0.2706, 0.7896, 0.4404], ["Ga", 0.4988, 0.9674, 0.4461], ["Ga", 0.7973, 0.2977, 0.4546], ["Ga", 0.5413, 0.5087, 0.4737], ["Ga", 0.742, 0.7207, 0.4483], ["Sb", 0.1195, 0.3544, 0.4093], ["Sb", 0.3822, 0.1155, 0.4053], ["Sb", 0.1216, 0.87, 0.3932], ["Sb", 0.38, 0.6164, 0.4099], ["Sb", 0.622, 0.3794, 0.412], ["Sb", 0.8624, 0.1308, 0.4035], ["Sb", 0.6285, 0.8558, 0.4015], ["Sb", 0.8796, 0.6184, 0.4014], ["Ga", 0.9977, 0.2459, 0.3587], ["Ga", 0.2551, 0.0041, 0.3566], ["Ga", 0.9935, 0.7412, 0.3549], ["Ga", 0.2489, 0.4972, 0.3637], ["Ga", 0.5022, 0.2525, 0.3616], ["Ga", 0.7467, 0.9949, 0.3591], ["Ga", 0.489, 0.739, 0.3593], ["Ga", 0.745, 0.4952, 0.3604], ["Sb", 0.125, 0.125, 0.3135], ["Sb", 0.375, 0.375, 0.3135], ["Sb", 0.125, 0.625, 0.3135], ["Sb", 0.375, 0.875, 0.3135], ["Sb", 0.625, 0.125, 0.3135], ["Sb", 0.875, 0.375, 0.3135], ["Sb", 0.625, 0.625, 0.3135], ["Sb", 0.875, 0.875, 0.3135], ["Ga", 0.0, 0.0, 0.2687], ["Ga", 0.25, 0.25, 0.2687], ["Ga", 0.0, 0.5, 0.2687], ["Ga", 0.25, 0.75, 0.2687], ["Ga", 0.5, 0.0, 0.2687], ["Ga", 0.75, 0.25, 0.2687], ["Ga", 0.5, 0.5, 0.2687], ["Ga", 0.75, 0.75, 0.2687], ["Sb", 0.125, 0.375, 0.2239], ["Sb", 0.375, 0.125, 0.2239], ["Sb", 0.125, 0.875, 0.2239], ["Sb", 0.375, 0.625, 0.2239], ["Sb", 0.625, 0.375, 0.2239], ["Sb", 0.875, 0.125, 0.2239], ["Sb", 0.625, 0.875, 0.2239], ["Sb", 0.875, 0.625, 0.2239], ["Ga", 0.0, 0.25, 0.1792], ["Ga", 0.25, 0.0, 0.1792], ["Ga", 0.0, 0.75, 0.1792], ["Ga", 0.25, 0.5, 0.1792], ["Ga", 0.5, 0.25, 0.1792], ["Ga", 0.75, 0.0, 0.1792], ["Ga", 0.5, 0.75, 0.1792], ["Ga", 0.75, 0.5, 0.1792], ["Sb", 0.125, 0.125, 0.1344], ["Sb", 0.375, 0.375, 0.1344], ["Sb", 0.125, 0.625, 0.1344], ["Sb", 0.375, 0.875, 0.1344], ["Sb", 0.625, 0.125, 0.1344], ["Sb", 0.875, 0.375, 0.1344], ["Sb", 0.625, 0.625, 0.1344], ["Sb", 0.875, 0.875, 0.1344], ["Ga", 0.9937, 0.0041, 0.0906], ["Ga", 0.2466, 0.255, 0.091], ["Ga", 0.9997, 0.501, 0.0882], ["Ga", 0.2462, 0.7546, 0.0904], ["Ga", 0.5055, 0.9963, 0.0874], ["Ga", 0.7459, 0.255, 0.0899], ["Ga", 0.497, 0.5033, 0.0924], ["Ga", 0.7505, 0.7507, 0.0895], ["Sb", 0.1358, 0.3857, 0.0448], ["Sb", 0.3692, 0.1313, 0.0468], ["Sb", 0.1215, 0.885, 0.0451], ["Sb", 0.383, 0.6371, 0.05], ["Sb", 0.6222, 0.3888, 0.0469], ["Sb", 0.8775, 0.1369, 0.0467], ["Sb", 0.6402, 0.8787, 0.0427], ["Sb", 0.865, 0.6204, 0.043], ["Ga", 0.0161, 0.251, 0.0033], ["Ga", 0.2097, 0.0498, 0.0039], ["Ga", 0.987, 0.7584, 0.006], ["Ga", 0.28, 0.5058, 0.004], ["Ga", 0.4638, 0.2951, 0.0088], ["Ga", 0.7479, 0.0313, 0.9986], ["Ga", 0.5175, 0.7417, 0.0027], ["Ga", 0.6986, 0.5395, 0.9972], ["O", 0.2376, 0.0035, 0.9527], ["O", 0.4003, 0.6665, 0.8911], ["O", 0.018, 0.9794, 0.9101], ["O", 0.7012, 0.087, 0.6709], ["O", 0.9252, 0.2725, 0.6015], ["O", 0.4877, 0.7402, 0.8224], ["O", 0.5724, 0.3456, 0.815], ["O", 0.4014, 0.0472, 0.6166], ["Zr", 0.9418, 0.2875, 0.5382], ["O", 0.0823, 0.6195, 0.5582], ["O", 0.7282, 0.6427, 0.7918], ["Zr", 0.754, 0.5123, 0.5175], ["Si", 0.2902, 0.3266, 0.7151], ["O", 0.0859, 0.8513, 0.8402], ["O", 0.7249, 0.8575, 0.8185], ["O", 0.2062, 0.439, 0.8253], ["O", 0.6685, 0.6036, 0.4744], ["Si", 0.9467, 0.1561, 0.6246], ["O", 0.9933, 0.1738, 0.9214], ["Si", 0.009, 0.0754, 0.7977], ["O", 0.2443, 0.5941, 0.9623], ["O", 0.8304, 0.8008, 0.4796], ["Si", 0.1135, 0.5183, 0.5269], ["Si", 0.6367, 0.9886, 0.6924], ["O", 0.6555, 0.9732, 0.7378], ["O", 0.9353, 0.3519, 0.9787], ["O", 0.0341, 0.7078, 0.6233], ["Si", 0.3225, 0.5345, 0.6692], ["O", 0.8457, 0.0202, 0.9567], ["O", 0.6046, 0.6406, 0.981], ["Zr", 0.9501, 0.6374, 0.7499], ["O", 0.9011, 0.8163, 0.8639], ["Zr", 0.7972, 0.3951, 0.6159], ["O", 0.2509, 0.2013, 0.5018], ["Zr", 0.4679, 0.691, 0.6998], ["O", 0.4537, 0.8676, 0.8827], ["Zr", 0.7226, 0.2841, 0.7995], ["Zr", 0.6493, 0.9848, 0.7964], ["O", 0.9206, 0.8175, 0.5521], ["O", 0.3686, 0.232, 0.6389], ["O", 0.2794, 0.0266, 0.8744], ["O", 0.2066, 0.8367, 0.4923], ["Si", 0.9721, 0.5556, 0.888], ["Si", 0.1368, 0.9488, 0.4961], ["O", 0.7862, 0.4045, 0.6735], ["O", 0.4121, 0.548, 0.4963], ["O", 0.0262, 0.887, 0.6648], ["O", 0.6687, 0.6246, 0.5576], ["O", 0.6924, 0.2362, 0.6124], ["O", 0.1357, 0.0365, 0.7895], ["Zr", 0.6119, 0.2994, 0.5591], ["O", 0.8645, 0.3186, 0.8227], ["O", 0.4607, 0.2054, 0.8665], ["O", 0.9401, 0.5232, 0.9323], ["Zr", 0.7541, 0.7157, 0.8435], ["O", 0.875, 0.2265, 0.4913], ["Si", 0.9594, 0.8483, 0.822], ["O", 0.9389, 0.3864, 0.7271], ["O", 0.3875, 0.8719, 0.4624], ["O", 0.1831, 0.0092, 0.5344], ["O", 0.97, 0.148, 0.7615], ["O", 0.8411, 0.081, 0.6143], ["O", 0.3762, 0.402, 0.9803], ["O", 0.722, 0.1266, 0.7975], ["O", 0.602, 0.0797, 0.9942], ["Zr", 0.0409, 0.8136, 0.9036], ["O", 0.44, 0.8045, 0.659], ["O", 0.7325, 0.3412, 0.7455], ["O", 0.8322, 0.1031, 0.885], ["O", 0.3722, 0.2248, 0.7165], ["O", 0.7913, 0.3758, 0.5525], ["O", 0.518, 0.7426, 0.517], ["O", 0.6737, 0.2477, 0.8652], ["Si", 0.7139, 0.1091, 0.6238], ["O", 0.1389, 0.0434, 0.4606], ["O", 0.5826, 0.6065, 0.7326], ["O", 0.4917, 0.2377, 0.9583], ["O", 0.9867, 0.7755, 0.9544], ["O", 0.2137, 0.8003, 0.9114], ["Si", 0.8832, 0.8775, 0.5123], ["O", 0.3211, 0.6069, 0.7095], ["Si", 0.5512, 0.118, 0.9532], ["Si", 0.609, 0.7438, 0.5515], ["O", 0.6209, 0.7141, 0.8779], ["O", 0.0037, 0.9238, 0.4907], ["Zr", 0.4622, 0.0402, 0.863], ["O", 0.1349, 0.2734, 0.8755], ["O", 0.6647, 0.8739, 0.6682], ["O", 0.5566, 0.9946, 0.4935], ["O", 0.8571, 0.5415, 0.6065], ["Zr", 0.1418, 0.9688, 0.6372], ["O", 0.4366, 0.7761, 0.7481], ["O", 0.9421, 0.7493, 0.7917], ["Zr", 0.5603, 0.5786, 0.6104], ["O", 0.6605, 0.1396, 0.9283], ["O", 0.8041, 0.5423, 0.7344], ["O", 0.8545, 0.4361, 0.4727], ["Si", 0.1641, 0.3997, 0.8668], ["O", 0.7502, 0.454, 0.9592], ["Zr", 0.5005, 0.9066, 0.6193], ["O", 0.3131, 0.854, 0.8045], ["Zr", 0.1595, 0.1294, 0.9184], ["O", 0.2408, 0.4958, 0.5389], ["O", 0.6057, 0.4165, 0.5132], ["O", 0.3112, 0.4023, 0.7526], ["Zr", 0.3519, 0.8989, 0.9313], ["O", 0.9359, 0.9631, 0.8013], ["Si", 0.4937, 0.7422, 0.8697], ["O", 0.6859, 0.8468, 0.5492], ["Si", 0.9165, 0.0639, 0.9206], ["Si", 0.3572, 0.5611, 0.5385], ["Si", 0.7021, 0.1288, 0.8844], ["O", 0.4384, 0.9138, 0.5633], ["O", 0.0803, 0.5626, 0.7632], ["O", 0.8828, 0.6019, 0.5254], ["O", 0.9923, 0.7007, 0.7008], ["Si", 0.3904, 0.7531, 0.7908], ["O", 0.0649, 0.1838, 0.5414], ["O", 0.6317, 0.0344, 0.8635], ["O", 0.0544, 0.0871, 0.6145], ["O", 0.4883, 0.0053, 0.8091], ["O", 0.6347, 0.0229, 0.6], ["O", 0.8181, 0.9908, 0.5168], ["O", 0.0343, 0.4444, 0.8699], ["O", 0.0782, 0.6414, 0.8904], ["Si", 0.7022, 0.632, 0.746], ["O", 0.2462, 0.5883, 0.6356], ["O", 0.6436, 0.6648, 0.6577], ["O", 0.5077, 0.3914, 0.8904], ["O", 0.2115, 0.8461, 0.6074], ["O", 0.0094, 0.1342, 0.8392], ["O", 0.2832, 0.2223, 0.9276], ["Zr", 0.6652, 0.0107, 0.5345], ["Si", 0.379, 0.171, 0.5974], ["Si", 0.9754, 0.7672, 0.6605], ["O", 0.9525, 0.1876, 0.6706], ["Si", 0.5492, 0.304, 0.8583], ["O", 0.4673, 0.0358, 0.9306], ["O", 0.5098, 0.0069, 0.6802], ["Si", 0.7277, 0.7559, 0.6728], ["O", 0.1661, 0.279, 0.7164], ["O", 0.0917, 0.5541, 0.4825], ["Zr", 0.2338, 0.5222, 0.7761], ["O", 0.2363, 0.0307, 0.6769], ["O", 0.7541, 0.7345, 0.7199], ["O", 0.2517, 0.4496, 0.8991], ["O", 0.0389, 0.415, 0.537], ["O", 0.545, 0.7483, 0.5941], ["O", 0.8563, 0.3399, 0.9065], ["O", 0.8444, 0.7635, 0.6496], ["Zr", 0.2489, 0.6313, 0.9091], ["Zr", 0.2119, 0.9497, 0.8276], ["O", 0.47, 0.2261, 0.5702], ["O", 0.2603, 0.165, 0.577], ["O", 0.4384, 0.5345, 0.5742], ["O", 0.2941, 0.4094, 0.6774], ["O", 0.8718, 0.6012, 0.8634], ["Si", 0.868, 0.4139, 0.945], ["Si", 0.189, 0.1457, 0.5383], ["Zr", 0.9221, 0.6647, 0.5752], ["Zr", 0.9543, 0.2733, 0.867], ["Zr", 0.3841, 0.3425, 0.9241], ["Si", 0.8112, 0.4121, 0.7188], ["O", 0.4502, 0.5576, 0.6564], ["O", 0.6743, 0.1746, 0.5345], ["O", 0.3108, 0.6895, 0.5491], ["O", 0.6377, 0.4372, 0.6034], ["Zr", 0.0127, 0.2453, 0.7188], ["O", 0.3153, 0.6457, 0.7958], ["Zr", 0.3835, 0.8284, 0.5218], ["O", 0.1171, 0.1528, 0.9804], ["Zr", 0.377, 0.1084, 0.6765], ["Zr", 0.1931, 0.6916, 0.5971], ["O", 0.4197, 0.8152, 0.9705]]}, "structure_after_r2scan": {"lattice_angstrom": [[12.272, 0.0, 0.0], [0.0, 12.272, 0.0], [0.0, 0.0, 34.25]], "sites_fractional": [["Ga", 0.0026, 0.0017, 0.4348], ["Ga", 0.2234, 0.1862, 0.4497], ["Ga", 0.9868, 0.4899, 0.4491], ["Ga", 0.266, 0.7889, 0.4387], ["Ga", 0.4958, 0.9661, 0.4442], ["Ga", 0.7949, 0.2937, 0.4512], ["Ga", 0.5338, 0.5109, 0.4701], ["Ga", 0.7427, 0.7205, 0.4466], ["Sb", 0.1195, 0.3524, 0.4094], ["Sb", 0.3825, 0.1157, 0.4045], ["Sb", 0.1186, 0.8699, 0.3923], ["Sb", 0.3789, 0.6181, 0.41], ["Sb", 0.6209, 0.3777, 0.4114], ["Sb", 0.8632, 0.1313, 0.4019], ["Sb", 0.6279, 0.8549, 0.401], ["Sb", 0.8789, 0.6161, 0.4007], ["Ga", 0.999, 0.2465, 0.3579], ["Ga", 0.2547, 0.004, 0.3563], ["Ga", 0.9913, 0.7393, 0.3544], ["Ga", 0.249, 0.4968, 0.3635], ["Ga", 0.503, 0.2528, 0.3608], ["Ga", 0.7455, 0.9938, 0.3586], ["Ga", 0.4889, 0.7391, 0.3586], ["Ga", 0.7436, 0.4933, 0.3598], ["Sb", 0.125, 0.125, 0.3135], ["Sb", 0.375, 0.375, 0.3135], ["Sb", 0.125, 0.625, 0.3135], ["Sb", 0.375, 0.875, 0.3135], ["Sb", 0.625, 0.125, 0.3135], ["Sb", 0.875, 0.375, 0.3135], ["Sb", 0.625, 0.625, 0.3135], ["Sb", 0.875, 0.875, 0.3135], ["Ga", 0.0, 0.0, 0.2687], ["Ga", 0.25, 0.25, 0.2687], ["Ga", 0.0, 0.5, 0.2687], ["Ga", 0.25, 0.75, 0.2687], ["Ga", 0.5, 0.0, 0.2687], ["Ga", 0.75, 0.25, 0.2687], ["Ga", 0.5, 0.5, 0.2687], ["Ga", 0.75, 0.75, 0.2687], ["Sb", 0.125, 0.375, 0.2239], ["Sb", 0.375, 0.125, 0.2239], ["Sb", 0.125, 0.875, 0.2239], ["Sb", 0.375, 0.625, 0.2239], ["Sb", 0.625, 0.375, 0.2239], ["Sb", 0.875, 0.125, 0.2239], ["Sb", 0.625, 0.875, 0.2239], ["Sb", 0.875, 0.625, 0.2239], ["Ga", 0.0, 0.25, 0.1792], ["Ga", 0.25, 0.0, 0.1792], ["Ga", 0.0, 0.75, 0.1792], ["Ga", 0.25, 0.5, 0.1792], ["Ga", 0.5, 0.25, 0.1792], ["Ga", 0.75, 0.0, 0.1792], ["Ga", 0.5, 0.75, 0.1792], ["Ga", 0.75, 0.5, 0.1792], ["Sb", 0.125, 0.125, 0.1344], ["Sb", 0.375, 0.375, 0.1344], ["Sb", 0.125, 0.625, 0.1344], ["Sb", 0.375, 0.875, 0.1344], ["Sb", 0.625, 0.125, 0.1344], ["Sb", 0.875, 0.375, 0.1344], ["Sb", 0.625, 0.625, 0.1344], ["Sb", 0.875, 0.875, 0.1344], ["Ga", 0.9942, 0.0039, 0.09], ["Ga", 0.2472, 0.2549, 0.0906], ["Ga", 0.0, 0.5013, 0.0879], ["Ga", 0.246, 0.7555, 0.09], ["Ga", 0.5064, 0.996, 0.0871], ["Ga", 0.7469, 0.2551, 0.0895], ["Ga", 0.4985, 0.5024, 0.0919], ["Ga", 0.7512, 0.7511, 0.089], ["Sb", 0.1378, 0.3875, 0.0436], ["Sb", 0.3698, 0.1307, 0.0454], ["Sb", 0.1229, 0.8867, 0.0429], ["Sb", 0.3859, 0.6403, 0.0495], ["Sb", 0.6253, 0.3899, 0.0451], ["Sb", 0.8812, 0.1398, 0.0455], ["Sb", 0.6419, 0.8799, 0.0412], ["Sb", 0.8642, 0.6199, 0.0414], ["Ga", 0.02, 0.2534, 0.0015], ["Ga", 0.2117, 0.0501, 0.0016], ["Ga", 0.988, 0.7591, 0.0045], ["Ga", 0.2838, 0.5088, 0.0037], ["Ga", 0.4671, 0.2927, 0.0085], ["Ga", 0.7523, 0.0339, 0.9976], ["Ga", 0.5204, 0.7417, 0.0012], ["Ga", 0.7013, 0.5403, 0.9945], ["O", 0.2445, 0.008, 0.9497], ["O", 0.4062, 0.6685, 0.8869], ["O", 0.0213, 0.9826, 0.9082], ["O", 0.6901, 0.0904, 0.6682], ["O", 0.9179, 0.2677, 0.5977], ["O", 0.4867, 0.7467, 0.818], ["O", 0.5833, 0.358, 0.8141], ["O", 0.3953, 0.0465, 0.6145], ["Zr", 0.9362, 0.2861, 0.5347], ["O", 0.0752, 0.6197, 0.5562], ["O", 0.7617, 0.6424, 0.7856], ["Zr", 0.7499, 0.5099, 0.5137], ["Si", 0.2866, 0.3254, 0.7141], ["O", 0.093, 0.8644, 0.8387], ["O", 0.7308, 0.8553, 0.8132], ["O", 0.2103, 0.4507, 0.8214], ["O", 0.666, 0.6026, 0.4715], ["Si", 0.9397, 0.152, 0.6211], ["O", 0.0009, 0.1785, 0.9173], ["Si", 0.0091, 0.0806, 0.7943], ["O", 0.2549, 0.5925, 0.9595], ["O", 0.8328, 0.8041, 0.4764], ["Si", 0.1075, 0.5187, 0.5253], ["Si", 0.6294, 0.9897, 0.6898], ["O", 0.6519, 0.9751, 0.735], ["O", 0.9366, 0.35, 0.9755], ["O", 0.0273, 0.7024, 0.622], ["Si", 0.3194, 0.5322, 0.6679], ["O", 0.8508, 0.0303, 0.9549], ["O", 0.6031, 0.6384, 0.9783], ["Zr", 0.9463, 0.6382, 0.7501], ["O", 0.9068, 0.8194, 0.8608], ["Zr", 0.7902, 0.3921, 0.6117], ["O", 0.2565, 0.2002, 0.5007], ["Zr", 0.4692, 0.6886, 0.6978], ["O", 0.4596, 0.8698, 0.8798], ["Zr", 0.7287, 0.2895, 0.797], ["Zr", 0.6549, 0.9882, 0.7936], ["O", 0.9174, 0.8181, 0.55], ["O", 0.3643, 0.2301, 0.638], ["O", 0.2858, 0.0337, 0.8707], ["O", 0.2042, 0.8392, 0.4912], ["Si", 0.9798, 0.5591, 0.8861], ["Si", 0.1355, 0.9519, 0.4949], ["O", 0.7803, 0.3945, 0.6693], ["O", 0.4048, 0.543, 0.4952], ["O", 0.0177, 0.8855, 0.6613], ["O", 0.663, 0.6215, 0.5552], ["O", 0.6853, 0.234, 0.6079], ["O", 0.1345, 0.043, 0.7835], ["Zr", 0.6041, 0.2987, 0.5547], ["O", 0.873, 0.3218, 0.8191], ["O", 0.4715, 0.2054, 0.8594], ["O", 0.9489, 0.5244, 0.9302], ["Zr", 0.7644, 0.7189, 0.8403], ["O", 0.8691, 0.2223, 0.4889], ["Si", 0.968, 0.8549, 0.82], ["O", 0.9358, 0.388, 0.722], ["O", 0.3841, 0.8705, 0.4597], ["O", 0.1811, 0.0122, 0.5333], ["O", 0.963, 0.1526, 0.7588], ["O", 0.8323, 0.0779, 0.6124], ["O", 0.3799, 0.4033, 0.981], ["O", 0.7243, 0.1317, 0.7926], ["O", 0.6069, 0.0808, 0.9911], ["Zr", 0.049, 0.8184, 0.9026], ["O", 0.4357, 0.7995, 0.6565], ["O", 0.7313, 0.3509, 0.7436], ["O", 0.8377, 0.1057, 0.8825], ["O", 0.3651, 0.2205, 0.7152], ["O", 0.7835, 0.3723, 0.5489], ["O", 0.5121, 0.7383, 0.515], ["O", 0.6816, 0.2492, 0.8619], ["Si", 0.7053, 0.1086, 0.6211], ["O", 0.1402, 0.0453, 0.4591], ["O", 0.5833, 0.6113, 0.7345], ["O", 0.4936, 0.2395, 0.9568], ["O", 0.9923, 0.7789, 0.9526], ["O", 0.2197, 0.8031, 0.91], ["Si", 0.882, 0.8796, 0.5102], ["O", 0.3193, 0.6031, 0.7088], ["Si", 0.5549, 0.1213, 0.9507], ["Si", 0.6048, 0.7411, 0.5489], ["O", 0.6259, 0.716, 0.8718], ["O", 0.0027, 0.9277, 0.4895], ["Zr", 0.4677, 0.0427, 0.8599], ["O", 0.1428, 0.2792, 0.8703], ["O", 0.6601, 0.8767, 0.6647], ["O", 0.5482, 0.9882, 0.4931], ["O", 0.8495, 0.5388, 0.6029], ["Zr", 0.1329, 0.967, 0.6334], ["O", 0.4338, 0.781, 0.7437], ["O", 0.9594, 0.7564, 0.7892], ["Zr", 0.5551, 0.5771, 0.608], ["O", 0.6622, 0.1449, 0.925], ["O", 0.8018, 0.5472, 0.7247], ["O", 0.8528, 0.4323, 0.4703], ["Si", 0.1715, 0.4062, 0.8627], ["O", 0.7555, 0.4593, 0.9555], ["Zr", 0.4941, 0.9042, 0.6172], ["O", 0.3146, 0.8664, 0.7998], ["Zr", 0.1672, 0.1345, 0.9167], ["O", 0.2338, 0.4947, 0.5386], ["O", 0.5993, 0.4177, 0.5101], ["O", 0.3103, 0.4019, 0.751], ["Zr", 0.3582, 0.9008, 0.929], ["O", 0.9368, 0.9681, 0.799], ["Si", 0.4977, 0.7456, 0.8653], ["O", 0.6818, 0.8437, 0.5453], ["Si", 0.9222, 0.0694, 0.9185], ["Si", 0.3502, 0.5605, 0.5371], ["Si", 0.7078, 0.1306, 0.8818], ["O", 0.4309, 0.9085, 0.5622], ["O", 0.0785, 0.5615, 0.7594], ["O", 0.8757, 0.6037, 0.5226], ["O", 0.9831, 0.7018, 0.6998], ["Si", 0.3883, 0.7621, 0.7869], ["O", 0.0641, 0.1886, 0.5361], ["O", 0.6396, 0.0358, 0.86], ["O", 0.0447, 0.0818, 0.6084], ["O", 0.4953, 0.0056, 0.8061], ["O", 0.6274, 0.021, 0.5972], ["O", 0.8143, 0.9915, 0.515], ["O", 0.0411, 0.4495, 0.8668], ["O", 0.084, 0.6463, 0.8883], ["Si", 0.7072, 0.635, 0.7422], ["O", 0.2427, 0.5876, 0.6348], ["O", 0.6354, 0.6658, 0.6574], ["O", 0.5135, 0.3888, 0.8897], ["O", 0.2034, 0.843, 0.6049], ["O", 0.0157, 0.1381, 0.836], ["O", 0.2879, 0.2322, 0.9241], ["Zr", 0.6606, 0.0087, 0.5323], ["Si", 0.3731, 0.171, 0.596], ["Si", 0.9684, 0.7642, 0.6587], ["O", 0.953, 0.183, 0.6669], ["Si", 0.5569, 0.3073, 0.8561], ["O", 0.4731, 0.0391, 0.927], ["O", 0.5019, 0.0032, 0.6779], ["Si", 0.7216, 0.7585, 0.6702], ["O", 0.1613, 0.2807, 0.7151], ["O", 0.0901, 0.5547, 0.4807], ["Zr", 0.2354, 0.5301, 0.7709], ["O", 0.2255, 0.0315, 0.6732], ["O", 0.7478, 0.7432, 0.7171], ["O", 0.2578, 0.4548, 0.8954], ["O", 0.0299, 0.4169, 0.5346], ["O", 0.5446, 0.7473, 0.5922], ["O", 0.8631, 0.3455, 0.9026], ["O", 0.8373, 0.7605, 0.6464], ["Zr", 0.2559, 0.6337, 0.9068], ["Zr", 0.215, 0.9639, 0.8231], ["O", 0.463, 0.2259, 0.5684], ["O", 0.253, 0.1683, 0.5765], ["O", 0.4319, 0.5349, 0.573], ["O", 0.2911, 0.407, 0.676], ["O", 0.8793, 0.6036, 0.861], ["Si", 0.8731, 0.4165, 0.9422], ["Si", 0.1878, 0.1484, 0.5364], ["Zr", 0.9144, 0.6648, 0.5725], ["Zr", 0.9629, 0.279, 0.864], ["Zr", 0.3883, 0.3522, 0.9246], ["Si", 0.8082, 0.4145, 0.7139], ["O", 0.4471, 0.555, 0.6552], ["O", 0.6626, 0.1733, 0.5295], ["O", 0.3043, 0.6885, 0.5469], ["O", 0.6312, 0.4361, 0.6001], ["Zr", 0.0084, 0.2458, 0.7153], ["O", 0.3096, 0.6576, 0.7917], ["Zr", 0.3791, 0.827, 0.519], ["O", 0.1214, 0.1551, 0.9773], ["Zr", 0.3686, 0.1053, 0.6749], ["Zr", 0.1866, 0.6883, 0.5955], ["O", 0.4238, 0.8169, 0.9681]]}, "definitions": "The barrier for holes is the channel's valence edge less the insulator's, and that for electrons is the insulator's conduction edge less the channel's. By our own rule, the glass's valence edge passes over one filled level for every 20 anions, which in oxides usually puts it 0.2 to 0.7 eV under the highest, and with nitrogen can put it further. Its conduction edge passes over up to as many empty levels that are spread over fewer than ten atoms.", "run_times": ["r²SCAN and HSE06 on the channel's crystal in our DFT code (8 atoms): 64 s on 16 vCPUs (AMD EPYC).", "melt, quench and vibrations of the glass with PET-MAD, 6 runs (108 atoms): 3,154 to 3,234 s each on 4 vCPUs (AMD EPYC).", "r²SCAN relaxation of the glass in our DFT code, 6 runs (108 atoms): 109 to 678 s each on 16 vCPUs (AMD EPYC, Intel Xeon).", "levels of the glass in our DFT code, once with HSE06 and twice with dielectric-dependent PBE0, 6 runs (108 atoms): 219 to 726 s each on 16 vCPUs (AMD EPYC, Intel Xeon).", "melt and quench of the insulator on the channel with PET-MAD, 10 runs (262 atoms): 1,162 to 1,742 s each on 16 vCPUs (AMD EPYC).", "r²SCAN relaxation of the stack in our DFT code, 10 runs (262 atoms): 346 to 1,189 s each on 16 vCPUs (AMD EPYC, Intel Xeon)."]}